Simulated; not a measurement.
{"formula": "WS8Cl6", "space_group": "P-1", "property": "Bader charges", "method": {"name": "r²SCAN+rVV10, with Bader's analysis of the density", "program": "our DFT code", "known_error": "In our tests on over 100 crystals, our DFT code's and VASP's mean charges of an element differed by 0.01 e in the median, and by about 0.3 e at most, in perchlorates, where our DFT code's match a calculation with all the electrons."}, "notes": ["A Bader charge is not an oxidation state: in a salt it's usually smaller, and in an alloy it also counts how the atoms share the space.", "Our own script averages the atoms' charges, and gives any maximum of the density on a bond between two like atoms of a non-metal or metalloid to those atoms.", "The values leave out spin–orbit coupling."], "caution": "The crystal's structure or ground state is in some doubt; see the notes after the results.", "structure": {"cell": {"a": 7.902, "b": 7.916, "c": 12.386, "alpha": 97.28, "beta": 101.25, "gamma": 90.04}, "sites": [["W", "2i", 0.213, 0.2238, 0.3933], ["S", "2i", 0.0572, 0.2429, 0.8334], ["S", "2i", 0.1211, 0.4909, 0.9009], ["S", "2i", 0.2295, 0.0852, 0.9148], ["S", "2i", 0.2623, 0.5982, 0.8031], ["S", "2i", 0.37, 0.8143, 0.1104], ["S", "2i", 0.3771, 0.6162, 0.2042], ["S", "2i", 0.4198, 0.0266, 0.8252], ["S", "2i", 0.4808, 0.41, 0.1256], ["Cl", "2i", 0.065, 0.8668, 0.6114], ["Cl", "2i", 0.1253, 0.5007, 0.3935], ["Cl", "2i", 0.1589, 0.1879, 0.2028], ["Cl", "2i", 0.2609, 0.2574, 0.5827], ["Cl", "2i", 0.3042, 0.9481, 0.3929], ["Cl", "2i", 0.4914, 0.3141, 0.3984]], "relaxed_in": "r²SCAN+rVV10", "starting_structure": "a measured one from the Crystallography Open Database"}, "values": {"mean_charges_e": {"W": 2.49, "S": 0.02, "Cl": -0.44}, "mean_basin_volumes_Å3": {"W": 10.8, "S": 24.3, "Cl": 28.5}}, "ground_state": {"method": "r²SCAN+rVV10", "program": "our DFT code", "energy_above_hull_meV_per_atom": 0, "magnetic_order": "none"}, "notes_on_the_results": {"notes": ["The remaining notes are on the crystal's structure and ground state.", "In our tests on crystals of molecules, so narrow a gap in r²SCAN+rVV10 was typically 25 to 40% narrower than HSE06's."]}, "run_times": {"this_property": ["Our DFT code, r²SCAN+rVV10 single point with Bader charges (30 atoms, 60 k-points): 31 s on 16 vCPUs (AMD EPYC)."]}}